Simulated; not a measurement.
{"formula": "HfZrZnAl", "space_group": "I-4m2", "property": "plasma frequency and Fermi velocity", "method": {"name": "r²SCAN", "program": "The DFT code and BoltzTraP2 26.3.1", "known_error": "In our tests on 28 metals, its plasma frequencies missed the measured ones by 13% in the median and were mostly too high, most of all in the magnets Fe and FeSn, at 1.7 and 2.6 times the measured."}, "notes": ["BoltzTraP2 interpolated the bands from 625 irreducible k-points. The sums over the Fermi surface are at 300 K, without spin–orbit coupling. The plasma frequency is Drude's, unscreened. All electrons are taken to have one mean free path λ, which isn't calculated. Correlations that make electrons heavier are left out."], "values": {"plasma_frequency_eV": 3.98, "rms_fermi_velocity_1e5_m_per_s": 3.83, "resistivity_times_mean_free_path_1e-16_ohm_m2": 13.1, "lowest_plasma_frequency_eV": 2.79, "highest_plasma_frequency_eV": 4.46, "resistivity_times_mean_free_path_along_best_axis_1e-16_ohm_m2": 10.6, "resistivity_times_mean_free_path_along_worst_axis_1e-16_ohm_m2": 24.9}, "structure": {"cell": {"a": 4.301, "c": 7.991}, "sites": [["Hf", "2a", 0, 0, 0], ["Zr", "2b", 0, 0, 0.5], ["Zn", "2c", 0, 0.5, 0.25], ["Al", "2d", 0, 0.5, 0.75]], "relaxed_in": "r²SCAN", "starting_structure": "a calculated one from the Alexandria database"}, "ground_state": {"method": "r²SCAN", "program": "dft", "energy_above_hull_meV_per_atom": 91, "magnetic_order": "none"}, "notes_on_the_results": {"notes": ["The plasma frequency is 4.46 eV in the ab plane and 2.79 along c, with a root mean square of 3.98. On their own k-mesh, these sums have 0.77 states per eV and atom at the Fermi level.", "The resistivity times λ is 10.6 × 10⁻¹⁶ Ω m² in the ab plane and 24.9 along c, with a harmonic mean of 13.1."]}, "run_times": {"this_property": ["r²SCAN single point with band energies, 5 runs (4 atoms, 600 k-points): from 12 s (bands at 100 k-points) to 25 s (bands at 320 k-points) on 4 vCPUs (AMD EPYC), summing to 96 s.", "BoltzTraP2, band interpolation and Boltzmann transport, 3 runs (4 atoms, 4 bands): from 5 s (100 irreducible k-points) to 9 s (625 irreducible k-points) on 4 vCPUs (AMD EPYC), summing to 19 s.", "Together these used 7.7 vCPU-minutes."]}}